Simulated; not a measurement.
{"series": "Permittivity and gap: anatase TiO₂ with 2 M for Ti in 8 formula units, with its cations in a quasi-random order, stress-free", "what_changes": "M", "about": "These values are gathered from the members' own records, and the series may have further members that aren't given here. A pair of members is compared in the methods that have both. The methods disagree on it if two put it in opposite orders, each by more than any stated margin, and it's otherwise too close to tell if one is within that margin. Signs are counted likewise. A percentage is null where the mean size is within the margin. Agreement between methods doesn't show that they're right.", "quantities": [{"quantity": "1000 over the mean static permittivity", "methods_and_checks": ["DFT in VASP at 0 K, in small ordered cells, from structures that the learned potential PET-MAD proposed. Each functional has its own relaxations. A ferroelectric cell's permittivity is that of one frozen domain. So a dopant or strain that makes it more polar can lower it here, and yet raise it at room temperature, by bringing the Curie point nearer. No such permittivity has a check against measurements. Of the checks against measurements that bear on such cells, r²SCAN+rVV10 passed 1 and missed 3, as the members' records say. It missed the check of changes with doping and alloying. A doped cell is one arrangement in one shape of cell, either of which can decide the sign of a change."], "members": [{"member": "Ce", "note": "Its own record lists a doubt.", "PBEsol": 19.4, "LDA": 24.7}, {"member": "Ge", "r²SCAN+rVV10": 33.2, "PBEsol": 31.2, "LDA": 34.9}, {"member": "Hf", "note": "Its own record lists a doubt.", "r²SCAN+rVV10": 18.2, "PBEsol": 15.4, "LDA": 21.5}, {"member": "Si", "r²SCAN+rVV10": 34.2, "PBEsol": 32.4, "LDA": 35.6}, {"member": "Sn", "r²SCAN+rVV10": 25.7, "PBEsol": 23.2, "LDA": 28.8}, {"member": "Te", "r²SCAN+rVV10": 25.8, "PBEsol": 24.1, "LDA": 24.8}, {"member": "Zr", "note": "Its own record lists a doubt.", "r²SCAN+rVV10": 19.7, "PBEsol": 18.0, "LDA": 20.2}], "agreement": {"margin": 0.5, "all methods": {"on_each_member's_sign": {"agree": 7, "disagree": 0}, "on_each_pair's_order": {"agree": 18, "disagree": 2, "too_close_to_tell": 1}}, "LDA against PBEsol": {"on_each_member's_sign": {"agree": 7, "disagree": 0}, "on_each_pair's_order": {"agree": 18, "disagree": 2, "too_close_to_tell": 1}, "mean_difference": 3.83, "mean_absolute_difference_as_percent_of_the_mean_size": 16.4, "mean_absolute_difference_in_changes_between_members_as_percent_of_their_mean_size": 30.6}, "r²SCAN+rVV10 against PBEsol": {"on_each_member's_sign": {"agree": 6, "disagree": 0}, "on_each_pair's_order": {"agree": 14, "disagree": 0, "too_close_to_tell": 1}, "mean_difference": 2.08, "mean_absolute_difference_as_percent_of_the_mean_size": 8.7, "mean_absolute_difference_in_changes_between_members_as_percent_of_their_mean_size": 6.5}}}, {"quantity": "the permittivity between fields of ±1 MV/cm along the most polarisable axis", "methods_and_checks": ["DFT in VASP at 0 K, in small ordered cells, from structures that the learned potential PET-MAD proposed. Each functional has its own relaxations. Of the checks against measurements that bear on such cells, r²SCAN+rVV10 passed none and missed 1, as the members' records say. A doped cell is one arrangement in one shape of cell, either of which can decide the sign of a change."], "members": [{"member": "Ce", "note": "Its own record lists a doubt.", "PBEsol": 86.2, "LDA": 62.0}, {"member": "Ge", "r²SCAN+rVV10": 35.2, "PBEsol": 37.6, "LDA": 32.7}, {"member": "Hf", "note": "Its own record lists a doubt.", "r²SCAN+rVV10": 81.2, "PBEsol": 95.4, "LDA": 68.4}, {"member": "Si", "r²SCAN+rVV10": 32.9, "PBEsol": 34.6, "LDA": 31.0}, {"member": "Sn", "r²SCAN+rVV10": 52.8, "PBEsol": 59.7, "LDA": 46.5}, {"member": "Te", "r²SCAN+rVV10": 49.1, "PBEsol": 49.2, "LDA": 41.6}, {"member": "Zr", "note": "The field switches it in PBEsol. Its own record lists a doubt.", "r²SCAN+rVV10": 92.2, "PBEsol": 105.0, "LDA": 74.1}], "agreement": {"margin": 2.2, "all methods": {"on_each_member's_sign": {"agree": 7, "disagree": 0}, "on_each_pair's_order": {"agree": 20, "disagree": 0, "too_close_to_tell": 1}}, "LDA against PBEsol": {"on_each_member's_sign": {"agree": 7, "disagree": 0}, "on_each_pair's_order": {"agree": 20, "disagree": 0, "too_close_to_tell": 1}, "mean_difference": -15.9, "mean_absolute_difference_as_percent_of_the_mean_size": 23.8, "mean_absolute_difference_in_changes_between_members_as_percent_of_their_mean_size": 39.2}, "r²SCAN+rVV10 against PBEsol": {"on_each_member's_sign": {"agree": 6, "disagree": 0}, "on_each_pair's_order": {"agree": 15, "disagree": 0}, "mean_difference": -6.35, "mean_absolute_difference_as_percent_of_the_mean_size": 10.0, "mean_absolute_difference_in_changes_between_members_as_percent_of_their_mean_size": 20.2}}}, {"quantity": "the gap, in eV", "methods_and_checks": ["DFT in VASP at 0 K, in small ordered cells, from structures that the learned potential PET-MAD proposed. Each functional has its own relaxations, but for the hybrids and any G₀W₀, which are on the r²SCAN+rVV10 structures. Of the checks against measurements that bear on such cells, HSE06 passed 1 and missed none, as the members' records say. A doped cell is one arrangement in one shape of cell, either of which can decide the sign of a change."], "members": [{"member": "Ce", "note": "Its own record lists a doubt.", "r²SCAN+rVV10": 1.84, "PBEsol": 1.67, "LDA": 1.71, "HSE06": 3.26}, {"member": "Ge", "r²SCAN+rVV10": 2.53, "PBEsol": 2.14, "LDA": 2.11, "HSE06": 3.74, "dielectric-dependent hybrid": 3.69}, {"member": "Hf", "note": "Its own record lists a doubt.", "r²SCAN+rVV10": 2.55, "PBEsol": 2.17, "LDA": 2.14, "HSE06": 3.71, "dielectric-dependent hybrid": 3.69}, {"member": "Si", "r²SCAN+rVV10": 2.3, "PBEsol": 1.91, "LDA": 1.87, "HSE06": 3.49, "dielectric-dependent hybrid": 3.47}, {"member": "Sn", "r²SCAN+rVV10": 2.67, "PBEsol": 2.27, "LDA": 2.26, "HSE06": 3.83, "dielectric-dependent hybrid": 3.84}, {"member": "Te", "r²SCAN+rVV10": 2.45, "PBEsol": 2.05, "LDA": 1.85, "HSE06": 3.5, "dielectric-dependent hybrid": 3.55}, {"member": "Zr", "note": "Its own record lists a doubt.", "r²SCAN+rVV10": 2.58, "PBEsol": 2.2, "LDA": 2.13, "HSE06": 3.73, "dielectric-dependent hybrid": 3.69}], "agreement": {"margin": 0.02, "all methods": {"on_each_member's_sign": {"agree": 7, "disagree": 0}, "on_each_pair's_order": {"agree": 17, "disagree": 1, "too_close_to_tell": 3}}, "PBEsol against r²SCAN+rVV10": {"on_each_member's_sign": {"agree": 7, "disagree": 0}, "on_each_pair's_order": {"agree": 20, "disagree": 0, "too_close_to_tell": 1}, "mean_difference": -0.359, "mean_absolute_difference_as_percent_of_the_mean_size": 14.8, "mean_absolute_difference_in_changes_between_members_as_percent_of_their_mean_size": 23.5}, "LDA against r²SCAN+rVV10": {"on_each_member's_sign": {"agree": 7, "disagree": 0}, "on_each_pair's_order": {"agree": 17, "disagree": 0, "too_close_to_tell": 4}, "mean_difference": -0.407, "mean_absolute_difference_as_percent_of_the_mean_size": 16.8, "mean_absolute_difference_in_changes_between_members_as_percent_of_their_mean_size": 47.9}, "HSE06 against r²SCAN+rVV10": {"on_each_member's_sign": {"agree": 7, "disagree": 0}, "on_each_pair's_order": {"agree": 17, "disagree": 0, "too_close_to_tell": 4}, "mean_difference": 1.19, "mean_absolute_difference_as_percent_of_the_mean_size": 49.3, "mean_absolute_difference_in_changes_between_members_as_percent_of_their_mean_size": 40.0}, "dielectric-dependent hybrid against r²SCAN+rVV10": {"on_each_member's_sign": {"agree": 6, "disagree": 0}, "on_each_pair's_order": {"agree": 12, "disagree": 0, "too_close_to_tell": 3}, "mean_difference": 1.14, "mean_absolute_difference_as_percent_of_the_mean_size": 45.4, "mean_absolute_difference_in_changes_between_members_as_percent_of_their_mean_size": 24.3}}}]}